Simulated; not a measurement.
{"material": "amorphous SiO₂/largely crystalline HfO₂ with an oxide layer of 75% Zr and 25% Ca", "family": "dipole layers between amorphous silica and largely crystalline hafnia", "design": {"dopant": "Zr", "codopant": "Ca", "share": 25}, "added_cations_1e14_per_cm2": {"Ca": 1.81, "Zr": 5.44}, "method": "Learned potentials made this structure. NEP89 quenched the two films, and PET-MAD relaxed them, and then, with every mass set to 25 u, melted the middle of the stack at 5000 K, held it at 3200 K for 4.5 ps, cooled it to 1400 K in 9 ps and then to 100 K, and relaxed it. r²SCAN at 500 eV (PAW, Γ point, dipole correction) then relaxed it for up to 12 steps, towards 0.12 eV/Å. Atoms tagged 0 stayed where the potentials put them, and those tagged 2 moved as one body. The undoped stacks' and crystalline oxides' values were calculated beforehand in the DFT code, with the same PAW files. A threshold shift is the vacuum step of a blank, which is the same stack with a layer of HfO₂, less this stack's.", "check_against_measurements": "This method missed its check: for six elements, differences between mean shifts were 0.32 V off, where 0.25 was allowed and predicting no change gives 0.44. That supports a large change's direction, and not its size. The other quantities are unchecked. No measured shift was compared for Ca. No measured shift was compared for Zr.", "limits": "There is no silicon channel, gate metal or fixed charge, and the layer was put at the interface by hand. The potentials have no explicit long-range electrostatics. PET-MAD's energies favour large dipoles more than r²SCAN's do, so it probably exaggerates differences between layers. The slab's free faces can set its gap. The melt's height is fixed by an assumed volume for each oxide, which the added thickness mostly repeats.", "note": "This is one small glass. Its step scatters from glass to glass by 0.6 to 1.2 V, depending on the layer, so only the mean of many is a prediction. A state's shares are as the DFT code divides it among the atoms, and another division would give other shares.", "zero_of_the_shifts": "The blank only adds HfO₂ to HfO₂, which should shift nothing, yet its vacuum step lies 0.26 ± 0.05 V from that of the stack with no layer, for an unknown cause. So the zero of these shifts is unsure by about that much, and those from the blank were mostly more negative than the measured ones.", "threshold_shift_of_all_cells_V": {"mean": -0.308, "standard_error": 0.065, "cells": 126, "mean_from_the_stack_with_no_layer": -0.053}, "r2SCAN": {"vacuum_step_hafnia_less_silica_eV": -1.151, "slab_gap_eV": 3.825, "highest_filled_state_shares": {"O": 0.95, "Si": 0.0, "Hf": 0.04, "Zr": 0.01, "Ca": 0.0}, "lowest_empty_state_shares": {"O": 0.42, "Si": 0.0, "Hf": 0.33, "Zr": 0.25, "Ca": 0.0}, "threshold_shift_V": -0.794, "largest_force_left_eV_per_angstrom": 0.081, "dopants": {"Ca": {"effective_coordination_number": 5.31, "oxygen_bond_angstrom": 2.417, "share_of_its_oxygens_on_Si": 0.46, "share_of_its_oxygens_on_Hf": 0.46}, "Zr": {"effective_coordination_number": 4.89, "oxygen_bond_angstrom": 2.064, "share_of_its_oxygens_on_Si": 0.32, "share_of_its_oxygens_on_Hf": 0.6}}, "Si_O_Si_bridges": 43, "oxygens_on_one_Si": 10, "O_O_bonds": 0}, "structure_from_the_learned_potentials": {"cell_angstrom": [10.5, 10.5, 29.0], "elements": "O O O O O Si Si O Si Si Si Si O O O O O O Si O O O Si O Si Si O Si Si O O O O O O Si O O O O Si O O O O Si Si Si O O O Si Si Si O O O O O O O Si O O O Si O O Si Si O O Hf Hf O Hf Hf O Hf O O O O O Hf O O O O Hf O O Hf Hf Hf Hf Hf O Hf O O Hf Hf O O O O O O O O Hf O O Hf O Hf O O O O O Hf O O Hf O O O O O Hf O O O O Hf O Hf O O O Hf O Zr Zr O O Zr Zr O Ca O O O O Ca Zr O Zr O O O O O O", "tags": "1110001010101101001111000100110001011100111010110101001111011100011100002121211222111211111221211111222121112222222222212111111221222111211212221111111111111111111111", "positions_angstrom": [[0.172, 1.164, 12.17], [1.384, 7.837, 9.837], [10.016, 8.345, 12.964], [3.056, 2.138, 5.301], [9.836, 2.84, 7.593], [6.588, 8.017, 8.55], [0.857, 3.724, 14.715], [6.633, 6.939, 7.346], [2.863, 8.249, 9.362], [5.746, 5.693, 6.858], [7.327, 3.699, 12.347], [9.728, 3.36, 6.039], [9.245, 9.431, 10.546], [0.571, 2.689, 17.284], [7.892, 8.933, 8.396], [2.188, 2.844, 11.322], [4.562, 0.267, 6.468], [6.863, 2.815, 7.534], [6.772, 6.522, 11.396], [2.516, 0.265, 11.439], [8.476, 3.327, 13.41], [6.445, 7.159, 9.934], [1.737, 2.535, 6.134], [1.404, 1.349, 7.21], [3.181, 6.99, 6.714], [0.672, 6.374, 9.981], [0.522, 5.616, 8.543], [4.098, 9.515, 7.335], [9.238, 8.135, 11.553], [4.405, 9.647, 12.95], [2.936, 9.624, 8.486], [5.341, 8.984, 8.224], [10.031, 4.957, 6.164], [10.461, 10.131, 14.724], [1.696, 6.51, 6.312], [1.362, 1.452, 11.147], [3.785, 8.586, 10.656], [1.011, 4.24, 13.176], [3.284, 7.019, 8.348], [5.412, 4.876, 8.219], [9.74, 8.657, 14.58], [0.695, 1.508, 9.666], [7.475, 5.038, 11.394], [1.871, 3.975, 6.903], [7.231, 2.278, 11.575], [6.883, 3.196, 5.939], [2.078, 4.318, 11.995], [4.891, 5.166, 13.31], [3.531, 8.483, 6.212], [5.519, 6.424, 12.431], [0.426, 2.668, 5.178], [3.986, 10.012, 11.434], [5.512, 3.273, 8.334], [0.095, 1.511, 8.166], [9.784, 6.826, 10.725], [5.736, 7.792, 15.094], [1.56, 5.409, 10.913], [10.115, 4.589, 15.269], [6.562, 4.777, 5.809], [7.422, 0.676, 9.63], [7.711, 7.71, 12.056], [8.569, 10.128, 9.215], [9.449, 0.382, 8.068], [4.343, 6.039, 6.134], [8.344, 2.953, 5.331], [6.346, 1.478, 10.496], [5.55, 2.713, 9.812], [5.185, 0.434, 10.882], [0.892, 5.282, 7.004], [4.426, 1.811, 6.092], [4.299, 2.592, 7.515], [5.72, 2.302, 5.244], [7.316, 2.098, 23.391], [0.14, 9.91, 19.281], [2.063, 0.955, 23.811], [7.329, 8.067, 19.589], [3.816, 2.105, 23.391], [5.726, 9.95, 20.178], [10.171, 3.14, 18.997], [2.06, 6.209, 23.819], [0.313, 3.358, 21.812], [9.063, 8.648, 23.76], [5.435, 4.888, 20.2], [2.592, 0.59, 15.859], [3.824, 9.174, 19.517], [5.568, 0.955, 23.814], [0.403, 1.363, 19.462], [8.318, 2.522, 19.378], [2.466, 7.469, 19.391], [7.138, 0.943, 19.665], [8.651, 10.089, 20.114], [0.311, 5.884, 22.004], [3.811, 7.359, 23.389], [2.261, 7.816, 16.97], [9.064, 10.016, 22.282], [7.78, 10.316, 16.514], [3.831, 5.882, 19.39], [6.524, 0.691, 17.811], [7.109, 4.308, 19.012], [6.028, 4.598, 17.364], [9.061, 6.207, 23.822], [0.312, 2.101, 23.392], [5.565, 10.02, 22.286], [5.78, 2.448, 19.75], [5.563, 6.211, 23.818], [3.905, 6.255, 17.346], [9.602, 7.876, 19.446], [2.032, 9.89, 20.226], [7.316, 0.633, 21.994], [5.563, 3.397, 23.766], [9.064, 3.393, 23.774], [2.062, 10.022, 22.282], [2.06, 8.65, 23.754], [0.312, 8.61, 21.802], [7.314, 7.356, 23.391], [0.312, 0.637, 21.996], [9.063, 4.766, 22.299], [7.323, 3.356, 21.813], [5.559, 8.651, 23.76], [3.775, 0.808, 18.74], [3.814, 8.611, 21.802], [8.792, 4.222, 17.636], [9.582, 5.874, 16.573], [9.468, 0.045, 17.556], [3.526, 4.768, 12.551], [6.106, 6.836, 16.734], [10.283, 7.544, 15.588], [7.318, 8.605, 21.804], [3.812, 5.883, 22.006], [4.794, 2.438, 16.221], [3.817, 0.637, 21.998], [5.563, 4.771, 22.296], [2.065, 3.396, 23.766], [5.188, 7.51, 19.546], [7.088, 8.516, 17.629], [3.521, 3.87, 18.471], [0.311, 7.358, 23.388], [4.789, 5.325, 14.9], [0.47, 6.445, 19.769], [9.062, 0.95, 23.812], [1.19, 9.453, 17.596], [7.315, 5.883, 22.005], [2.06, 4.769, 22.295], [3.815, 3.358, 21.809], [9.149, 1.31, 13.542], [4.408, 0.546, 16.728], [7.71, 6.05, 15.912], [5.895, 10.432, 15.388], [0.627, 0.924, 16.441], [6.285, 9.226, 13.864], [8.401, 1.439, 15.479], [7.501, 3.602, 15.65], [8.177, 8.904, 14.989], [0.454, 2.145, 14.678], [5.964, 3.928, 13.192], [0.745, 6.214, 17.79], [2.227, 9.809, 13.951], [3.868, 2.492, 19.79], [7.453, 6.264, 18.898], [3.958, 4.203, 16.43], [2.24, 4.019, 15.49], [2.051, 5.02, 20.214], [9.597, 4.917, 20.052], [3.927, 9.008, 17.503], [2.481, 8.069, 15.143], [7.736, 0.011, 13.048]]}, "structure_after_r2SCAN": {"cell_angstrom": [10.5, 10.5, 29.0], "elements": "O O O O O Si Si O Si Si Si Si O O O O O O Si O O O Si O Si Si O Si Si O O O O O O Si O O O O Si O O O O Si Si Si O O O Si Si Si O O O O O O O Si O O O Si O O Si Si O O Hf Hf O Hf Hf O Hf O O O O O Hf O O O O Hf O O Hf Hf Hf Hf Hf O Hf O O Hf Hf O O O O O O O O Hf O O Hf O Hf O O O O O Hf O O Hf O O O O O Hf O O O O Hf O Hf O O O Hf O Zr Zr O O Zr Zr O Ca O O O O Ca Zr O Zr O O O O O O", "tags": "1110001010101101001111000100110001011100111010110101001111011100011100002121211222111211111221211111222121112222222222212111111221222111211212221111111111111111111111", "positions_angstrom": [[0.153, 1.252, 12.2], [1.353, 7.891, 9.774], [9.923, 8.522, 12.987], [3.056, 2.138, 5.301], [9.836, 2.84, 7.593], [6.588, 8.017, 8.55], [0.723, 3.999, 14.675], [6.633, 6.939, 7.346], [2.857, 8.258, 9.359], [5.746, 5.693, 6.858], [7.253, 3.804, 12.305], [9.728, 3.36, 6.039], [9.242, 9.485, 10.54], [0.381, 3.049, 17.237], [7.892, 8.933, 8.396], [2.12, 2.945, 11.357], [4.562, 0.267, 6.468], [6.863, 2.815, 7.534], [6.736, 6.604, 11.389], [2.48, 0.371, 11.37], [8.385, 3.512, 13.396], [6.389, 7.2, 9.928], [1.737, 2.535, 6.134], [1.404, 1.349, 7.21], [3.181, 6.99, 6.714], [0.648, 6.434, 9.956], [0.522, 5.616, 8.543], [4.098, 9.515, 7.335], [9.215, 8.205, 11.562], [4.258, 9.782, 12.969], [2.936, 9.624, 8.486], [5.341, 8.984, 8.224], [10.031, 4.957, 6.164], [10.308, 10.407, 14.699], [1.696, 6.51, 6.312], [1.314, 1.552, 11.148], [3.743, 8.634, 10.67], [0.892, 4.453, 13.119], [3.284, 7.019, 8.348], [5.412, 4.876, 8.219], [9.605, 8.925, 14.577], [0.657, 1.586, 9.668], [7.424, 5.122, 11.342], [1.871, 3.975, 6.903], [7.244, 2.371, 11.538], [6.883, 3.196, 5.939], [2.013, 4.436, 11.989], [4.828, 5.273, 13.272], [3.531, 8.483, 6.212], [5.472, 6.513, 12.396], [0.426, 2.668, 5.178], [3.924, 10.078, 11.426], [5.512, 3.273, 8.334], [0.095, 1.511, 8.166], [9.789, 6.894, 10.746], [5.612, 8.063, 15.138], [1.582, 5.502, 10.86], [9.974, 4.884, 15.193], [6.562, 4.777, 5.809], [7.411, 0.691, 9.636], [7.69, 7.774, 12.023], [8.554, 10.143, 9.208], [9.449, 0.382, 8.068], [4.343, 6.039, 6.134], [8.344, 2.953, 5.331], [6.345, 1.497, 10.513], [5.525, 2.707, 9.809], [5.19, 0.444, 10.907], [0.892, 5.282, 7.004], [4.426, 1.811, 6.092], [4.299, 2.592, 7.515], [5.72, 2.302, 5.244], [7.116, 2.571, 23.346], [-0.045, 10.284, 19.265], [1.863, 1.427, 23.766], [7.111, 8.48, 19.585], [3.615, 2.577, 23.346], [5.542, 10.383, 20.136], [10.022, 3.543, 18.966], [1.86, 6.681, 23.774], [0.112, 3.83, 21.767], [8.863, 9.12, 23.715], [5.24, 5.303, 20.16], [2.426, 0.947, 15.85], [3.63, 9.6, 19.499], [5.368, 1.427, 23.769], [0.169, 1.74, 19.407], [8.178, 2.924, 19.382], [2.271, 7.873, 19.351], [6.975, 1.356, 19.609], [8.464, 10.498, 20.08], [0.11, 6.356, 21.959], [3.61, 7.831, 23.344], [2.092, 8.195, 16.94], [8.863, 10.488, 22.237], [7.614, 10.627, 16.5], [3.642, 6.295, 19.358], [6.397, 1.102, 17.755], [6.973, 4.705, 19.038], [5.888, 4.932, 17.379], [8.86, 6.679, 23.776], [0.112, 2.574, 23.347], [5.364, 10.492, 22.241], [5.645, 2.877, 19.717], [5.362, 6.683, 23.773], [3.78, 6.634, 17.308], [9.397, 8.265, 19.423], [1.841, 10.331, 20.186], [7.115, 1.106, 21.948], [5.362, 3.869, 23.721], [8.864, 3.865, 23.729], [1.862, 10.494, 22.237], [1.86, 9.122, 23.71], [0.112, 9.082, 21.757], [7.113, 7.828, 23.346], [0.112, 1.109, 21.951], [8.862, 5.238, 22.254], [7.122, 3.828, 21.768], [5.359, 9.123, 23.716], [3.628, 1.224, 18.724], [3.614, 9.083, 21.757], [8.647, 4.579, 17.623], [9.469, 6.163, 16.51], [9.298, 0.363, 17.523], [3.444, 4.879, 12.568], [6.02, 7.134, 16.799], [10.193, 7.853, 15.605], [7.118, 9.078, 21.759], [3.612, 6.355, 21.96], [4.648, 2.789, 16.214], [3.616, 1.109, 21.953], [5.363, 5.243, 22.251], [1.865, 3.868, 23.721], [4.984, 7.929, 19.55], [6.89, 8.917, 17.636], [3.331, 4.274, 18.449], [0.111, 7.83, 23.343], [4.778, 5.492, 14.852], [0.269, 6.851, 19.737], [8.862, 1.422, 23.767], [1.015, 9.825, 17.576], [7.115, 6.355, 21.96], [1.86, 5.241, 22.25], [3.615, 3.831, 21.764], [9.041, 1.501, 13.517], [4.239, 0.898, 16.702], [7.598, 6.37, 15.909], [5.727, 10.74, 15.369], [0.448, 1.256, 16.438], [6.132, 9.478, 13.906], [8.278, 1.71, 15.427], [7.353, 3.88, 15.653], [8.049, 9.157, 15.017], [0.325, 2.42, 14.655], [5.855, 4.004, 13.097], [0.563, 6.548, 17.784], [2.072, 10.193, 13.915], [3.735, 2.909, 19.77], [7.208, 6.684, 18.825], [3.813, 4.551, 16.413], [2.1, 4.342, 15.449], [1.842, 5.432, 20.177], [9.342, 5.346, 20.029], [3.736, 9.406, 17.498], [2.333, 8.465, 15.13], [7.622, 0.192, 13.045]]}, "run_times": ["melt and quench of 2 cells with the learned potential PET-MAD, 64 runs (166 atoms): 1,982 to 6,646 s each on 4 vCPUs (AMD EPYC, Intel Xeon).", "r²SCAN relaxation, 126 runs (166 atoms): 110 to 870 s each on 16 vCPUs (AMD EPYC, Intel Xeon).", "HSE06 single point, 4 runs (166 atoms): 451 to 991 s each on 16 vCPUs (AMD EPYC, Intel Xeon)."]}